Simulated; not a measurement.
{"formula": "Ag2V3SeS6", "space_group": "Amm2", "property": "electron–phonon coupling and superconductivity", "method": {"name": "An attempt at harmonic phonons and their coupling to the electrons by linear response in r²SCAN, without spin–orbit coupling, and then at the isotropic Eliashberg equations, with an assumed μ* of 0.13, the conventional value (arXiv:cond-mat/9604124), which we take at the phonons' root mean square energy", "program": "dft", "known_error": "In our tests on 39 superconductors it gave 0.3 to 5.5 times the measured transition temperature, and typically 1.3 times, on 20 its λ was typically 1.5 times the value inferred from experiment, and a few metals that hardly superconduct, or don't, got transitions of up to 12 K."}, "notes": ["In our test, V and two compounds of Ni got three to five times their measured transitions, and other crystals that are rich in V, Cr or Ni may too."], "caution": "Some of these results are doubtful; see the notes after them.", "values": {"electron_phonon_coupling_lambda": null, "superconducting_temperature_K": null}, "structure": {"cell": {"a": 7.806, "b": 9.693, "c": 5.603}, "sites": [["Ag", "4d", 0, 0.164, 0], ["V", "2b", 0.5, 0, 0.103], ["V", "4e", 0.5, 0.1714, 0.6058], ["Se", "2a", 0, 0, 0.4332], ["S", "4c", 0.3205, 0, 0.4378], ["S", "8f", 0.3137, 0.166, 0.9388]], "relaxed_in": "r²SCAN", "starting_structure": "a calculated one, made by putting other elements into a structure from the Materials Project or the Crystallography Open Database and relaxing it with the learned potential PET-OMat"}, "ground_state": {"method": "r²SCAN", "program": "dft", "energy_above_hull_meV_per_atom": 4, "magnetic_order": "antiferromagnetic"}, "notes_on_the_results": {"notes": ["No value is given. The ground state has moments, which a run in PBEsol didn't keep, and this calculation is of the crystal without them.", "The run for the linear response has 8.6 times as many states at the Fermi level as the ground state's, so its coupling could be that of another state. Relaxed again, its volume is 2.3% smaller. The run's numbers follow all the same. They may be far off.", "The DFT code relaxed the crystal again in r²SCAN, where its volume is 2.3% smaller. Linear response gave its harmonic phonons and their coupling to the electrons, on a mesh that stands for a supercell 11 Å wide. The electrons' smearing of 0.4 eV, with which the phonons were calculated, can hide a weak charge-density wave. For the sums over the Fermi surface, the phonons and their coupling were interpolated onto a much denser mesh.", "Coupling: λ = 0.52, with 0.41 states per eV per atom at r²SCAN's Fermi level. The phonons that couple have a logarithmic mean of 15.4 meV and a root mean square of 26.7 meV, so λ⟨ω²⟩ = 368 meV². That product goes inversely as the mass of the atoms that move, so it weighs light atoms most, and compares the strength of scattering only between crystals of like masses. The highest phonon is 60.4 meV.", "Phonons under 22.8 meV give half of λ. By wavevector, the 39% of the zone that couples most strongly gives half. The three lowest of the 36 branches give 16%. By the atoms that move, Ag gives 0.09, V gives 0.17, Se gives 0.09 and S gives 0.16.", "Transition: the isotropic Eliashberg equations give 1.1 K with an assumed repulsion of μ* = 0.13 at the phonons' root mean square energy, 1.9 K with 0.10 and 0.57 K with 0.16. McMillan's formula gives 1.6 K, and Allen and Dynes's 1.6 K.", "The anisotropic equations, which let the gap vary over the Fermi surface as it can in a clean crystal, and follow the density of states away from the Fermi level, give 1.6 K. At a quarter of that temperature, the middle 90% of the states at the Fermi level have gaps of 0.13 to 0.29 meV, a spread of 82% of their mean.", "The coupling makes the electrons 1 + λ = 1.52 times as heavy, and with that their heat capacity over the temperature is γ = 17.56 mJ/(mol K²) per formula unit. The bands alone give a plasma energy of E = 1.7 eV and a Fermi speed of v = 0.22 × 10⁶ m/s, in the mean over directions. Without defects, the London penetration depth is then ħc√(1 + λ)/E = 139 nm. Mitrović's fit gives a superconducting gap of Δ = 0.17 meV for the isotropic transition, and so a coherence length of ħv/(πΔ(1 + λ)) = 180 nm.", "With an eighth of the points on the mesh for the Fermi surface, λ comes out 2% lower, and the transition within 0.1 K. The density of states on the mesh for the Fermi surface is 4% below the converged one, so λ is probably about as much too low. The figure that is given for the states at the Fermi level is the converged one, and not the mesh's. The phonons' own mesh wasn't refined. At q = (0, 0.5, 0.5), q = (0.5, 0, 0) and q = (0.5, 1, 0) in the reciprocal axes of the cell that is given, where a distortion would double the primitive cell, the phonons are merely interpolated, so an instability there could be missed.", "The remaining notes are on the crystal's structure and ground state.", "The crystal's relaxation began in space group P-62m with 12 atoms in the primitive cell, and didn't keep that symmetry.", "DFT often gives a metal weak moments that the real one lacks, so this one's may not be real.", "Against the structure on which the magnetic orders were first compared, the lowest one's relaxation strains the crystal by up to 1.5% and shifts atoms by up to 0.29 Å.", "The ground state's bands, in r²SCAN, touch or overlap only slightly, and that functional can close a real gap."]}, "run_times": {"this_property": ["r²SCAN single point, 2 runs (12 atoms): 17 s (48 k-points) and 29 s (420 k-points) on 4 vCPUs (Intel Xeon).", "r²SCAN relaxation (12 atoms, 180 k-points, 7 steps): 29 s on 16 vCPUs (Intel Xeon).", "r²SCAN DFPT electron–phonon coupling with its ground state, Boltzmann resistivity and Eliashberg equations (12 atoms, 216 k-points, 8-point q-mesh, 4,096-point fine k- and q-mesh): 63 min on 60 vCPUs (Intel Xeon).", "Together these used 63 vCPU-hours."]}}